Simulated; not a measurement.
{"formula": "Bi25MnO40", "space_group": "C2", "property": "magnetic ground state among collinear orders", "method": {"name": "r²SCAN+U (U = 1.7 eV on Mn)", "program": "dft", "known_error": "On oxides and halides with a U in our tests, it told rightly whether a magnet has a net moment or is an antiferromagnet in 158 of 184, missed measured ordered moments by 0.3 μB on average, and gave an order to 10 of 11 that really have none. Its competing phases and elements may have used any of our builds. Put on one zero, their energies agreed within 0.13 meV per atom in nine of ten, but about one magnetic run in fifty ended in another state."}, "notes": ["The moments are spins alone, and a site's is that within a sphere whose radius is about 0.4 of its atom's shortest bond.", "The values with spin–orbit coupling rest on a further run, with no atom moved and the spins started along c. All the others leave it out.", "In our tests on oxides, the gap in r²SCAN with a U missed measured ones by 0.5 eV on average, and was about as often too wide as too narrow."], "caution": "Some of these results are doubtful; see the notes after them.", "structure": {"cell": {"a": 14.584, "b": 10.273, "c": 14.553, "beta": 90.07}, "sites": [["Bi", "2a", 0, 0, 0], ["Bi", "4c", 0.0704, -0.006, 0.7525], ["Bi", "4c", 0.0763, 0.494, 0.247], ["Bi", "4c", 0.0764, 0.7955, 0.4008], ["Bi", "4c", 0.0861, 0.31, 0.9045], ["Bi", "4c", 0.0907, 0.6719, 0.9174], ["Bi", "4c", 0.1026, 0.1543, 0.4243], ["Bi", "4c", 0.1474, 0.6509, 0.6718], ["Bi", "4c", 0.1533, 0.1615, 0.1677], ["Bi", "4c", 0.1623, 0.8077, 0.1524], ["Bi", "4c", 0.1739, 0.2971, 0.6536], ["Bi", "4c", 0.245, 0.9781, 0.9338], ["Bi", "4c", 0.2498, 0.9468, 0.5723], ["Mn", "2b", 0, 0.473, 0.5], ["O", "4c", -0.0011, 0.1586, 0.1825], ["O", "4c", 0.0009, 0.3779, 0.405], ["O", "4c", -0.0002, 0.6758, 0.3024], ["O", "4c", -0.002, 0.8617, 0.1136], ["O", "4c", 0.0545, 0.9662, 0.3145], ["O", "4c", 0.0548, 0.4661, 0.8058], ["O", "4c", 0.095, 0.569, 0.5011], ["O", "4c", 0.1236, 0.1102, 0.6351], ["O", "4c", 0.121, 0.616, 0.1327], ["O", "4c", 0.1401, 0.1055, 0.0059], ["O", "4c", 0.1298, 0.352, 0.1299], ["O", "4c", 0.131, 0.838, 0.6174], ["O", "4c", 0.1796, 0.8013, 0.9999], ["O", "4c", 0.18, 0.2273, 0.3167], ["O", "4c", 0.1763, 0.725, 0.8097], ["O", "4c", 0.1823, 0.487, 0.9442], ["O", "4c", 0.1862, 0.7322, 0.3204], ["O", "4c", 0.1919, 0.2428, 0.8215], ["O", "4c", 0.1899, -0.0155, 0.4445], ["O", "4c", 0.201, 0.275, 0.5031]], "relaxed_in": "r²SCAN+U (U = 1.7 eV on Mn)", "starting_structure": "a calculated one from the Materials Project"}, "values": {"magnetic_order": "ferromagnetic", "kind_of_order_is_decided_in_this_method": false, "net_moment_μB_per_formula_unit": 2.0, "magnetisation_T": 0.021, "site_moments_μB": {"Mn": 1.56}, "with_spin_orbit": {"sizes_of_spin_moments_μB": {"Mn": 1.56}, "net_spin_moment_μB_per_formula_unit": 2.0}, "without_it_on_the_same_k_points": {"sizes_of_spin_moments_μB": {"Mn": 1.56}, "net_spin_moment_μB_per_formula_unit": 2.0}, "list_of_orders": [{"order": "spins opposed in all of the Mn–Mn pairs at 8.92 Å and all at 14.55 Å", "energy_meV_per_magnetic_atom": -0.2}, {"order": "spins opposed in all of the Mn–Mn pairs at 8.92 Å and none at 14.55 Å", "energy_meV_per_magnetic_atom": -0.2}, {"order": "spins opposed in half of the Mn–Mn pairs at 8.92 Å and none at 14.55 Å", "energy_meV_per_magnetic_atom": -0.1}, {"order": "spins opposed in half of the Mn–Mn pairs at 8.92 Å and all at 14.55 Å", "energy_meV_per_magnetic_atom": -0.1}, {"order": "parallel spins", "energy_meV_per_magnetic_atom": 0}]}, "ground_state": {"method": "r²SCAN+U", "program": "dft", "energy_above_hull_meV_per_atom": 13}, "notes_on_the_results": {"notes": ["By their coarse meshes of k-points, the list's energies can be several meV off.", "The magnetic order is undecided, since the lowest states are too close to rank with confidence. One of them has opposed spins and no net moment, and the values are for another. The spins lie 8.9 Å or more apart and hardly couple, so they would be paramagnetic at all but the lowest temperatures.", "No state is clearly lower than this one, of those found from seven collinear starts. The list's distances and energies, per Mn, are from rougher runs with fewer k-points, on the structure relaxed from parallel spins. With the full k-points, and relaxed only where that promised a gain, the best other state lies 0.2 meV per Mn lower. That is so slight that parallel spins are shown by convention. The list leaves out further states, from 0.0 up.", "The electrons with a U may settle in several states, and this is the lowest that a search found in this cell."]}}